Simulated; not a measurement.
{"formula": "ScCoSb", "space_group": "F-43m", "property": "plasma frequency and Fermi velocity", "method": {"name": "r²SCAN", "program": "The DFT code and BoltzTraP2 26.3.1", "known_error": "In our tests on 28 metals, its plasma frequencies missed the measured ones by 13% in the median and were mostly too high, most of all in the magnets Fe and FeSn, at 1.7 and 2.6 times the measured."}, "notes": ["BoltzTraP2 interpolated the bands from 432 irreducible k-points. The sums over the Fermi surface are at 300 K, without spin–orbit coupling, averaged over magnetic domains. The plasma frequency is Drude's, unscreened. All electrons are taken to have one mean free path λ, which isn't calculated. Correlations that make electrons heavier are left out.", "These are the figures of the magnetic order that is given, and can change much with that order.", "The remaining notes are on the crystal's structure and ground state.", "r²SCAN puts the magnetic metals Cr, Fe and Co too low in energy beside many of their compounds, so one that has been made can seem unstable, most of all where that element is among its competing phases.", "r²SCAN can give a metal moments that are too large, or that the real one lacks, and can choose the wrong order."], "caution": "The crystal's structure or ground state is in some doubt; see the notes after the results.", "values": {"plasma_frequency_eV": 3.05, "rms_fermi_velocity_1e5_m_per_s": 2.56, "resistivity_times_mean_free_path_1e-16_ohm_m2": 14.9}, "structure": {"cell": {"a": 6.1}, "sites": [["Sc", "4a", 0, 0, 0], ["Co", "4c", 0.25, 0.25, 0.25], ["Sb", "4b", 0.5, 0.5, 0.5]], "relaxed_in": "r²SCAN", "starting_structure": "a calculated one from the Open Quantum Materials Database"}, "ground_state": {"method": "r²SCAN", "program": "dft", "energy_above_hull_meV_per_atom": 129, "magnetic_order": "antiferromagnetic"}, "notes_on_the_results": {"notes": ["On their own k-mesh, these sums have 1.03 states per eV and atom at the Fermi level.", "The remaining notes are on the crystal's structure and ground state.", "Another structure of this formula, one built by analogy with a form of ScCoP, in space group Pnma, lies 31 meV per atom below the crystal."]}, "run_times": {"this_property": ["r²SCAN single point with band energies, 5 runs (6 atoms, 2,048 k-points, spin-polarised): from 28 s (bands at 75 k-points) to 43 s (bands at 320 k-points) on 16 vCPUs (AMD EPYC), summing to 3.0 min.", "BoltzTraP2, band interpolation and Boltzmann transport, 3 runs (6 atoms, 8 bands): from 4 s (75 irreducible k-points) to 7 s (432 irreducible k-points) on 4 vCPUs (AMD EPYC), summing to 16 s.", "Together these used 50 vCPU-minutes."]}}